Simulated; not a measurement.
{"title": "On BaF₂(111), one Ba atom takes 2 C₂H₅ in exchange for the surface's halide", "sort": "ligand exchange", "process": "A model of a step in thermal atomic layer etching. Materials and reagents are varied systematically, so this pair needn't be a known or workable etch.", "surface": "BaF₂(111). The reacting atom is one of the top Ba atoms, chosen for its low coordination. It starts with 7 F as neighbours, of which no F is terminal.", "notation": "Each energy is that of its equation's right side less the left, so it's negative where energy is released. What isn't in square brackets is a gas.", "series": [{"series": "On fluorides and fluorinated surfaces, a metal atom takes 2 C₂H₅ in exchange for the surface's halide", "what_changes": "the surface", "here": "BaF₂(111)"}, {"series": "On the (111) face of a fluorite difluoride, a metal atom takes 2 C₂H₅ in exchange for the surface's halide", "what_changes": "the compound", "here": "BaF₂"}, {"series": "On BaF₂(111), one Ba atom takes 2 of an anionic ligand in exchange for the surface's halide", "what_changes": "the ligand", "here": "C₂H₅"}, {"series": "On BaF₂(111), one Ba atom takes one C₂H₅ after another", "what_changes": "their number", "here": 2}, {"series": "On fluorides and fluorinated surfaces, a metal atom takes as many C₂H₅ as its valence", "what_changes": "the surface", "here": "BaF₂(111)"}], "method": {"slab": "The slab was cut from the crystal, at r²SCAN+rVV10's lattice, as a stoichiometric and nonpolar one whose ending the learned potential PET-MAD chose. Both its sides were relaxed in r²SCAN+rVV10 before its lowest atoms were held. For this record DFT relaxed all but the 18 held atoms of the slab's 81 (Ba₂₇F₅₄), in a periodic cell of 13.07 by 13.07 Å at 60° (1.48 nm²) that is 27.5 Å high.", "dft": "Plane-wave PAW DFT in our DFT code, with a cutoff of 570 eV (around which the plane waves fade out), the Γ point alone, Gaussian smearing of 0.02 eV and a dipole correction. Each gas is one molecule in a box, at the same cutoff. Structures were converged on r²SCAN+rVV10's own forces, to 0.03 eV/Å unless a doubt says otherwise, by our optimiser, in which a learned potential only chooses the next point. Each energy is then a single point with a search for lower electronic states, magnetic ones included. The values in HSE06-D3(BJ), rev-vdW-DF2, RPBE and ωB97M-V are such single points on r²SCAN+rVV10's structures, and not those methods' own minima or saddles. RPBE has no dispersion term, so can put a state that dispersion binds, as it does a large adsorbed molecule, far too high.", "search": "Each changed surface was searched with the potential PET-MAD-S 1.6, learned from r²SCAN without spin, with D3(BJ) added, in 144 to 480 relaxations from random starts, short hot dynamics, ligands placed anew and hops of anions. Only forms in which every ligand is whole and bonded to the reacting atom, and no other metal atom has moved by over 1.6 Å, were counted. Those counts include a deeper search, from new starts and with more moves of anions, for the surface with 2 C₂H₅ on its Ba atom and 2 F fewer and the surface without its Ba atom and 2 F. The vacancy was also searched without the limit on moves, which gained 0.1 eV at most. Molecules' shapes and spins were searched with the learned potential OrbMol-v2. DFT relaxed the lowest one or few of each, and its own lowest is given. A lower form may exist.", "crystal": "The bulk crystal is BaF₂ in the space group Fm-3m, relaxed in r²SCAN+rVV10, with a 6×6×6 mesh of k-points."}, "known_errors": ["This sort missed our check against the temperatures at which chlorosilanes and TiCl₄ begin to etch fluoride powders, which tests only an order. Over 17 cases, the energy of an atom's whole removal from one flat face in r²SCAN+rVV10 put 28 of 38 like pairs (74%) in the measured order, where the mark was 75% and chance gives 50%. Those cases rest on seven slabs, and no other ligand or sort of surface was tested.", "A search with twice the effort and another seed led DFT to a form of one of the changed surfaces over 0.1 eV lower in 11 of 46 repeated cases (by up to 1.33 eV). Those repeats were made without any deeper search. On halides, slabs with 1.5 to 2.1 times the atoms changed 12 cases' energies by 0.076 eV on average (2.1% of their mean size), and by at most 0.22. VASP, on the same structures and where it found the same total moments, changed 26 cases' energies by 0.035 eV on average (1.3% of their mean size), and by at most 0.18. A finer k-mesh changed 24 cases' energies by 0.007 eV on average (0.2% of their mean size), and by at most 0.08.", "With two or more ligands on the atom, one search alone can miss a far lower form. ", "Molecules and crystals passed our check of the changes between like cases, against measured or tabulated enthalpies, which include the vibrations that these energies lack. r²SCAN+rVV10's mean errors, with their shares of the enthalpies' mean size, were 0.17 eV (5%) for 19 sublimations of halides, 0.10 eV (9%) for 13 gaseous dimers and adducts, 0.31 eV (33%) for 9 gas reactions that each exchange two to four F for Cl (half of it from InF₃ alone) and 0.33 eV (35%) for 4 reactions that form gaseous acetylacetonates. In the first two groups its values mostly lie above the enthalpies. On r²SCAN+rVV10's structures the four shares were 4, 8, 50 and 52% in HSE06-D3(BJ); 11, 10, 39 and 46% in rev-vdW-DF2; 43, 42, 41 and 53% in RPBE; 4, 5, 35 and 24% in ωB97M-V.", "Energies are electronic ones, extrapolated to no smearing, with no zero-point, thermal or entropy terms and no spin–orbit coupling. They hold for this slab and coverage, and the slab's size wasn't varied for this case.", "These are differences between minima. No barrier was calculated, nor any decomposition of the ligands, and each gas is the one written molecule, though some would condense or form larger ones."], "values": [{"quantity": "energy to take up the last ligand from its acid", "definition": "[the surface with 1 C₂H₅ on its Ba atom and 1 F fewer] + C₂H₆ → [the surface with 2 C₂H₅ on its Ba atom and 2 F fewer] + HF", "eV": {"r²SCAN+rVV10": 3.24, "HSE06-D3(BJ)": 3.09, "rev-vdW-DF2": 3.2, "RPBE": 3.51, "ωB97M-V": 3.17}, "agreement": "The 4 methods with dispersion agree on the sign, and span 0.15 eV, or 5% of r²SCAN+rVV10's value. RPBE, without dispersion, has the same sign as r²SCAN+rVV10."}, {"quantity": "energy for the atom to leave with its ligands", "definition": "[the surface with 2 C₂H₅ on its Ba atom and 2 F fewer] → [the surface without its Ba atom and 2 F] + Ba(C₂H₅)₂", "eV": {"r²SCAN+rVV10": 5.32, "HSE06-D3(BJ)": 5.34, "rev-vdW-DF2": 4.8, "RPBE": 3.14, "ωB97M-V": 5.67}, "agreement": "The 4 methods with dispersion agree on the sign, and span 0.87 eV, or 16% of r²SCAN+rVV10's value. RPBE, without dispersion, has the same sign as r²SCAN+rVV10."}, {"quantity": "energy for the atom to leave as its plain halide", "definition": "[the starting surface] → [the surface without its Ba atom and 2 F] + BaF₂", "eV": {"r²SCAN+rVV10": 5.99, "HSE06-D3(BJ)": 5.87, "rev-vdW-DF2": 5.5, "RPBE": 4.29, "ωB97M-V": 6.19}, "agreement": "The 4 methods with dispersion agree on the sign, and span 0.69 eV, or 12% of r²SCAN+rVV10's value. RPBE, without dispersion, has the same sign as r²SCAN+rVV10."}, {"quantity": "energy of the whole removal from this site", "definition": "[the starting surface] + 2 C₂H₆ → [the surface without its Ba atom and 2 F] + Ba(C₂H₅)₂ + 2 HF", "eV": {"r²SCAN+rVV10": 11.82, "HSE06-D3(BJ)": 11.53, "rev-vdW-DF2": 11.22, "RPBE": 10.13, "ωB97M-V": 12.03}, "agreement": "The 4 methods with dispersion agree on the sign, and span 0.81 eV, or 7% of r²SCAN+rVV10's value. RPBE, without dispersion, has the same sign as r²SCAN+rVV10."}, {"quantity": "energy of the whole removal from the bulk crystal", "definition": "[one Ba atom's share of the bulk crystal] + 2 C₂H₆ → Ba(C₂H₅)₂ + 2 HF", "eV": {"r²SCAN+rVV10": 9.87, "HSE06-D3(BJ)": 9.69, "rev-vdW-DF2": 9.41, "RPBE": 8.62, "ωB97M-V": 9.99}, "agreement": "The 4 methods with dispersion agree on the sign, and span 0.58 eV, or 6% of r²SCAN+rVV10's value. RPBE, without dispersion, has the same sign as r²SCAN+rVV10."}], "notes": ["In the search for the surface with 2 C₂H₅ on its Ba atom and 2 F fewer, the learned potential met a form 2.09 eV below its own lowest, in which a ligand broke up or bonded to another atom than a metal's, and which DFT didn't calculate. That potential is unreliable where electrons pass to such a metal: it put a hydride on ZrF₄ 2.2 eV lower with its H moved to an F, which in r²SCAN+rVV10 is 2.7 eV higher.", "With 2 C₂H₅, a form with a ligand on a neighbouring atom may lie lower."], "states": {"about": "All of these are r²SCAN+rVV10's, unless a key names another method. An atom's number is its place in the cell, and a bonded neighbour is any atom within about 1.3 times the sum of the covalent radii. A slab's gap and edges are those of the whole thin slab at its k-points, surface states and underside included, so they aren't the material's own. Where a molecule has no bound empty level, its LUMO is a state of its box. The dipole is the whole cell's, and is positive where its positive end is on top. Numbers differ from state to state. Positions are those of the reacting atom, its ligands and their bonded neighbours, or of the atoms around a vacancy, with the vacuum along +z.", "each": [{"state": "the starting surface", "formula": "Ba₂₇F₅₄", "bonded_neighbours_Å": {"Ba26": "F46 2.64, F64 2.64, F66 2.64, F72 2.64, F37 2.67, F51 2.67, F59 2.68"}, "bonds_that_tie_it_to_the_surface_Å": {"Ba26": [2.64, 2.64, 2.64, 2.64, 2.67, 2.67, 2.68]}, "bader_charges_e": {"Ba26": 1.72}, "gap_eV": {"r²SCAN+rVV10": 6.94, "HSE06-D3(BJ)": 7.97}, "band_edges_from_the_vacuum_eV": {"r²SCAN+rVV10": {"highest_filled": -7.68, "lowest_empty": -0.74}, "HSE06-D3(BJ)": {"highest_filled": -8.71, "lowest_empty": -0.74}}, "dipole_e_Å": 0.0, "positions_Å": "Ba26 4.36 7.55 13.90; F37 2.18 8.80 12.99; F46 4.36 7.55 11.26; F51 6.54 8.80 12.99; F59 4.36 5.03 12.99; F64 4.36 10.06 14.69; F66 2.18 6.29 14.70; F72 6.53 6.29 14.69"}, {"state": "the surface with 1 C₂H₅ on its Ba atom and 1 F fewer", "formula": "Ba₂₇C₂H₅F₅₃", "other_starts_relaxed_by_dft_lie_higher_by_eV": [0.0, 0.0, 0.0], "bonded_neighbours_Å": {"Ba26": "F64 2.63, F71 2.63, F46 2.64, F51 2.65, F37 2.66, F59 2.66, H83 2.88, H84 2.88, C81 3.03"}, "bonds_that_tie_it_to_the_surface_Å": {"Ba26": [2.63, 2.63, 2.64, 2.65, 2.66, 2.66]}, "ligands'_bonds_to_metal_atoms_Å": ["C₂H₅: C81–Ba22 3.03, C81–Ba25 3.03, C81–Ba26 3.03"], "rise_from_its_starting_place_Å": 0.0, "bader_charges_e": {"Ba26": 1.69, "C81": -0.44, "sum over the ligands": -0.77}, "gap_eV": {"r²SCAN+rVV10": 3.43, "HSE06-D3(BJ)": 3.97}, "dipole_e_Å": -0.12}, {"state": "the surface with 2 C₂H₅ on its Ba atom and 2 F fewer", "formula": "Ba₂₇C₄H₁₀F₅₂", "other_starts_relaxed_by_dft_lie_higher_by_eV": [0.0, 0.0, 0.01], "bonded_neighbours_Å": {"Ba26": "F65 2.63, F46 2.64, F51 2.66, F37 2.66, F59 2.66, H85 2.81, H93 2.81, C87 3.02, C80 3.02, C88 3.37, C81 3.37"}, "bonds_that_tie_it_to_the_surface_Å": {"Ba26": [2.63, 2.64, 2.66, 2.66, 2.66]}, "ligands'_bonds_to_metal_atoms_Å": ["C₂H₅: C80–Ba19 3.02, C80–Ba20 3.02, C80–Ba26 3.02", "C₂H₅: C87–Ba24 3.02, C87–Ba26 3.02, C87–Ba27 3.02"], "rise_from_its_starting_place_Å": -0.01, "bader_charges_e": {"Ba26": 1.65, "C80": -0.44, "C87": -0.44, "sum over the ligands": -1.54}, "gap_eV": {"r²SCAN+rVV10": 3.37, "HSE06-D3(BJ)": 3.9}, "band_edges_from_the_vacuum_eV": {"r²SCAN+rVV10": {"highest_filled": -4.35, "lowest_empty": -0.98}, "HSE06-D3(BJ)": {"highest_filled": -4.89, "lowest_empty": -0.99}}, "dipole_e_Å": -0.23, "positions_Å": "Ba19 6.53 3.76 13.89; Ba20 8.73 7.56 13.90; Ba24 2.16 11.33 13.89; Ba26 4.35 7.54 13.89; Ba27 6.55 11.33 13.90; F37 2.20 8.82 12.99; F46 4.36 7.55 11.25; F51 6.52 8.79 13.01; F59 4.38 5.04 12.99; F65 2.17 6.28 14.67; C80 6.54 6.29 15.54; C81 5.47 5.67 16.46; H82 6.64 7.35 15.85; H83 7.51 5.84 15.86; H84 5.34 4.59 16.32; H85 4.46 6.08 16.29; H86 5.64 5.80 17.54; C87 4.36 10.07 15.54; C88 3.29 9.44 16.46; H89 4.45 11.13 15.85; H90 5.33 9.63 15.86; H91 2.29 9.87 16.31; H92 3.48 9.54 17.54; H93 3.16 8.36 16.30"}, {"state": "C₂H₆", "formula": "C₂H₆", "bonded_neighbours_Å": {"H1": "C2 1.09"}, "bader_charges_e": {"H1": -0.02, "C2": 0.06}}, {"state": "HF", "formula": "HF", "bonded_neighbours_Å": {"H1": "F2 0.92"}, "bader_charges_e": {"H1": 0.72, "F2": -0.72}}, {"state": "the surface without its Ba atom and 2 F", "formula": "Ba₂₆F₅₂", "other_starts_relaxed_by_dft_lie_higher_by_eV": [0.3, 0.53], "bonded_neighbours_Å": {"F36": "Ba22 2.51, Ba24 2.61, Ba5 2.62", "F50": "Ba20 2.52, Ba26 2.61, Ba12 2.62", "F58": "Ba25 2.57, Ba19 2.57, Ba16 2.67", "F45": "Ba16 2.54, Ba5 2.54, Ba12 2.54", "F62": "Ba24 2.49, Ba26 2.49", "Ba22": "F36 2.51, F52 2.56, F28 2.57, F65 2.59, F43 2.64, F67 2.64", "Ba20": "F50 2.52, F52 2.55, F51 2.57, F64 2.59, F69 2.64, F67 2.64", "Ba25": "F56 2.52, F61 2.56, F58 2.57, F63 2.59, F66 2.63, F43 2.64"}, "gap_eV": {"r²SCAN+rVV10": 5.94, "HSE06-D3(BJ)": 6.9}, "dipole_e_Å": 0.22, "positions_Å": "Ba20 8.79 7.68 13.81; Ba22 13.00 7.68 13.81; Ba25 15.29 3.61 13.82; F36 15.06 8.87 12.99; F45 17.43 7.53 10.93; F50 6.73 8.87 12.99; F58 17.43 4.80 13.03; F62 17.43 10.73 15.13"}, {"state": "Ba(C₂H₅)₂", "formula": "BaC₄H₁₀", "other_starts_relaxed_by_dft_lie_higher_by_eV": [0.0], "bonded_neighbours_Å": {"Ba1": "C2 2.60, C9 2.60, C10 2.94, C3 2.95, H7 2.87, H15 2.88"}, "bader_charges_e": {"Ba1": 1.35, "C2": -0.39, "C9": -0.39}, "homo_lumo_gap_eV": {"r²SCAN+rVV10": 2.53, "HSE06-D3(BJ)": 2.78}, "positions_Å": "Ba1 8.78 10.21 6.54; C2 7.32 8.18 7.26; C3 8.61 7.52 7.74; H4 6.63 8.32 8.10; H5 6.83 7.55 6.52; H6 9.10 8.12 8.54; H7 9.36 7.43 6.93; H8 8.53 6.51 8.16; C9 8.57 11.84 8.54; C10 7.46 12.54 7.75; H11 8.17 11.45 9.48; H12 9.36 12.55 8.79; H13 6.61 11.85 7.55; H14 6.99 13.42 8.22; H15 7.81 12.90 6.77"}, {"state": "BaF₂", "formula": "BaF₂", "bonded_neighbours_Å": {"Ba1": "F3 2.21, F2 2.21"}, "bader_charges_e": {"Ba1": 1.63, "F3": -0.81}}]}, "run_times": ["r²SCAN+rVV10 relaxation in our DFT code, with the learned potential PET-MAD choosing the steps, 15 runs (78 to 93 atoms): 27 to 174 s each on 16 vCPUs (AMD EPYC, Intel Xeon, Intel Xeon Platinum 8375C).", "r²SCAN+rVV10 single point in our DFT code, with a search for lower electronic states, 15 runs (78 to 93 atoms): 38 to 227 s each on 16 vCPUs (AMD EPYC, Intel Xeon).", "search for low forms with the learned potential PET-MAD and D3(BJ), 7 runs (78 to 93 atoms): 840 to 1,966 s each on 16 vCPUs (AMD EPYC, Intel Xeon).", "search for low forms with the learned potential PET-MAD and D3(BJ) (81 atoms): 1,353 s on 32 vCPUs (AMD EPYC).", "rev-vdW-DF2 single point in our DFT code, with a search for lower electronic states, 5 runs (78 to 93 atoms): 28 to 93 s each on 16 vCPUs (AMD EPYC, AMD EPYC 9755).", "RPBE single point in our DFT code, with a search for lower electronic states, 5 runs (78 to 93 atoms): 19 to 137 s each on 16 vCPUs (AMD EPYC, Intel Xeon).", "HSE06-D3(BJ) single point in our DFT code, with a search for lower electronic states, 2 runs (78 to 81 atoms): 11 to 14 s each on one H200.", "ωB97M-V single point in our DFT code, with a search for lower electronic states, 3 runs (78 to 81 atoms): 24 to 29 s each on one H200.", "HSE06-D3(BJ) single point in our DFT code, with a search for lower electronic states, 3 runs (78 to 93 atoms): 14 to 19 s each on one H100.", "ωB97M-V single point in our DFT code, with a search for lower electronic states, 2 runs (87 to 93 atoms): 31 to 35 s each on one H100.", "search for a molecule's low forms with the learned potential OrbMol-v2, 4 runs (2 to 15 atoms): 9 to 71 s each on 8 vCPUs (AMD EPYC, Intel Xeon).", "r²SCAN+rVV10 relaxation of a molecule in our DFT code, with the learned potential OrbMol-v2 choosing the steps, 5 runs (2 to 15 atoms): 12 to 73 s each on 16 vCPUs (AMD EPYC, Intel Xeon).", "r²SCAN+rVV10 single point of a molecule in our DFT code, with a search for lower electronic states, 5 runs (2 to 15 atoms): 32 to 146 s each on 8 vCPUs (AMD EPYC, Intel Xeon).", "rev-vdW-DF2 single point of a molecule in our DFT code, with a search for lower electronic states, 4 runs (2 to 15 atoms): 18 to 56 s each on 8 vCPUs (AMD EPYC, AMD EPYC 9755).", "RPBE single point of a molecule in our DFT code, with a search for lower electronic states, 4 runs (2 to 15 atoms): 9 to 33 s each on 8 vCPUs (AMD EPYC, AMD EPYC 9755).", "HSE06-D3(BJ) single point of a molecule in our DFT code, with a search for lower electronic states, 3 runs (2 to 8 atoms): 19 to 24 s each on 8 vCPUs (AMD EPYC).", "ωB97M-V single point of a molecule in our DFT code, with a search for lower electronic states, 3 runs (2 to 8 atoms): 58 to 66 s each on 8 vCPUs (AMD EPYC).", "HSE06-D3(BJ) single point of a molecule in our DFT code, with a search for lower electronic states (15 atoms): 16 s on one H100.", "ωB97M-V single point of a molecule in our DFT code, with a search for lower electronic states (15 atoms): 19 s on one H100.", "r²SCAN+rVV10 single point of the bulk crystal in our DFT code, with a search for lower electronic states (3 atoms): 4 s on 16 vCPUs (AMD EPYC).", "rev-vdW-DF2 single point of the bulk crystal in our DFT code, with a search for lower electronic states (3 atoms): 3 s on 16 vCPUs (AMD EPYC).", "RPBE single point of the bulk crystal in our DFT code, with a search for lower electronic states (3 atoms): 4 s on 16 vCPUs (AMD EPYC).", "HSE06-D3(BJ) single point of the bulk crystal in our DFT code, with a search for lower electronic states (3 atoms): 32 s on 16 vCPUs (AMD EPYC).", "ωB97M-V single point of the bulk crystal in our DFT code, with a search for lower electronic states (3 atoms): 19 s on one H200."]}